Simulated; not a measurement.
{"material": "amorphous Hf₆₅Ti₃₅ oxide", "nominal_atomic_percent": {"Hf": 21.67, "O": 66.67, "Ti": 11.67}, "how_its_cells_were_made": "The learned potential PET-MAD-S 1.6 cooled 6 melts of about 102 atoms (starting temperature 4000 to 4400 K) at 88 to 96 K/ps, with its pressure corrected to DFT's, to 45% of their starting temperature, and then to 300 K in a few ps. VASP, in r²SCAN+rVV10 without spin, then relaxed each glass's atoms and volume at 0 K. Springs kept the hot anions from pairing. So fast a quench leaves more disorder than a real glass has, and the composition may really crystallise or unmix.", "cell": "Number 5 of 6. One cell's values scatter about the glass's.", "atoms_in_the_cell": {"Hf": 22, "O": 68, "Ti": 12}, "structure": {"method": "A learned potential's quench, last relaxed in r²SCAN+rVV10 by our DFT code.", "cubic_cell_side_angstrom": 10.655, "positions_angstrom": {"Hf": [[8.8, 7.51, 2.33], [4.85, 7.6, 2.18], [3.83, 1.72, 9.94], [1.38, 5.94, 7.5], [6.78, 4.79, 4.11], [9.48, 0.35, 1.77], [6.47, 3.67, 9.0], [2.13, 5.21, 3.66], [9.62, 0.67, 9.08], [0.61, 6.27, 0.25], [9.83, 6.17, 5.07], [7.28, 6.17, 7.25], [9.82, 0.41, 5.24], [2.54, 1.42, 4.36], [7.81, 9.2, 7.02], [4.04, 6.24, 9.28], [4.43, 7.15, 5.6], [8.62, 3.46, 0.89], [7.7, 8.47, 10.32], [4.82, 4.44, 1.38], [4.81, 9.57, 8.02], [1.54, 8.39, 3.53]], "O": [[8.33, 2.16, 9.92], [6.27, 9.83, 9.62], [5.77, 5.54, 8.55], [0.12, 0.29, 0.07], [9.07, 0.27, 7.09], [8.27, 3.58, 3.02], [2.2, 3.41, 4.71], [5.95, 8.14, 6.84], [1.65, 1.04, 6.35], [4.1, 8.16, 9.2], [0.7, 9.57, 5.28], [5.98, 0.55, 4.02], [3.34, 7.28, 3.75], [9.92, 4.9, 0.62], [3.49, 1.66, 2.68], [5.57, 5.79, 2.82], [5.74, 3.31, 2.82], [8.24, 9.42, 2.53], [3.49, 9.05, 6.43], [4.15, 1.98, 5.57], [0.54, 1.34, 3.86], [2.21, 3.86, 7.3], [5.8, 8.13, 4.14], [9.13, 9.25, 8.77], [2.81, 0.36, 0.5], [8.26, 4.83, 5.75], [10.17, 7.76, 3.78], [2.08, 5.69, 9.52], [7.55, 1.52, 1.56], [1.24, 6.68, 2.15], [5.12, 1.08, 0.82], [2.87, 10.12, 3.79], [9.53, 7.64, 0.49], [3.62, 0.48, 8.35], [9.67, 2.51, 5.5], [8.2, 4.71, 8.36], [1.96, 2.32, 9.51], [2.92, 8.84, 1.72], [3.44, 6.27, 7.21], [4.43, 6.35, 0.62], [5.83, 1.72, 9.21], [5.45, 9.56, 2.12], [0.79, 10.32, 8.31], [0.44, 9.68, 2.23], [8.73, 1.08, 3.66], [8.23, 6.12, 3.61], [8.75, 7.41, 6.39], [6.81, 4.17, 0.35], [10.32, 2.44, 8.13], [7.46, 7.56, 8.68], [6.02, 5.87, 5.68], [10.11, 2.31, 1.77], [2.99, 4.44, 2.08], [6.74, 2.82, 5.02], [0.04, 4.6, 3.77], [6.93, 7.53, 1.28], [5.08, 3.37, 7.29], [6.25, 0.08, 6.94], [1.25, 8.03, 7.37], [4.4, 3.73, 10.11], [8.38, 10.42, 0.1], [1.27, 6.52, 5.2], [8.14, 9.67, 5.09], [1.28, 8.29, 10.27], [10.48, 4.96, 6.73], [10.52, 6.62, 8.87], [3.86, 5.15, 4.91], [7.5, 2.56, 7.39]], "Ti": [[9.06, 3.6, 7.0], [3.88, 10.64, 2.1], [5.97, 1.9, 6.43], [6.89, 1.97, 3.29], [6.69, 0.83, 10.57], [0.16, 8.42, 8.78], [1.46, 2.25, 7.85], [3.62, 3.75, 6.06], [1.51, 9.75, 0.68], [6.76, 9.59, 3.73], [1.8, 9.8, 6.75], [10.04, 2.89, 3.64]]}}, "density": {"method": "The volume that VASP's r²SCAN+rVV10 gave after the learned potential's quench.", "known_error": "It was 4% from the measured density (root mean square) in 45 oxide glasses and dense films.", "g_per_cm3": 7.67}, "thermal_conductivity": {"method": "Calculated by the harmonic theory of Allen and Feldman, in r²SCAN+rVV10 without spin, by our plane-wave PAW DFT code. That relaxed the cell's atoms again at its volume, to 0.003 eV/Å, and found its force constants by perturbation theory, at 500 eV and Γ. They were interpolated to 4×4×4 wavevectors, with the long-ranged forces of the Born charges. A mode's diffusivity sums its couplings to the others by the heat flux, and we gave that sum's delta function a Gaussian's standard deviation of 1.2 meV, which is four spacings of the lower half of the modes. The modes have Bose–Einstein statistics, and the structure is frozen at every temperature. Anharmonicity, the long free paths of sound waves, any electrons' heat and a film's interfaces are left out.", "known_error": "It usually reads low, and it failed its check on films. For about 55 bulk oxide glasses at room temperature, it gave a median 0.8 of the measured value, and 0.65 to 1.1 for eight in ten. About a quarter of those were measured as diffusivities, which we multiplied by our own heat capacities. For 19 oxide and nitride films the median was 0.8 too, but that range was 0.5 to 1.6, and it predicted the changes between one laboratory's films no better than assuming none. In–Zn and In–Ga–Zn oxides read 0.45 to 0.75, and no oxide of Hf or Zr could be checked. Other temperatures are nearly unchecked, and the cold values can be much lower still, as Si₃N₄'s was at 100 K.", "cautions": ["Some of these results are doubtful; see the notes after them."], "at_300_k_w_per_m_k": 0.903, "along_x_y_and_z_at_300_k_w_per_m_k": [0.854, 0.894, 0.962], "by_temperature_w_per_m_k": {"100 K": 0.409, "150 K": 0.586, "200 K": 0.725, "250 K": 0.828, "300 K": 0.903, "400 K": 0.999, "500 K": 1.05, "600 K": 1.09}, "notes_on_the_results": {"cautions": ["In this cell, some interpolated modes away from Γ are imaginary, and are left out."]}}, "dielectric_response": {"method": "Perturbation theory in r²SCAN+rVV10 by our DFT code, on a shifted 2×2×2 mesh, with the ions' part from the harmonic modes at Γ. One soft mode can dominate that part in a cell.", "known_error": "These weren't themselves checked against measurements. In 356 oxide cells both constants were a median 2% above those of a method in VASP, whose static constant erred by about 25% against measured oxides. That one was 1.6 to 1.8 times too high for five of nine films with much La or Zr, and only 0.4 to 0.6 of the four highest measured constants, those of Nb₂O₅, SrTa₂O₆, LaLuO₃ and a bismuth borate.", "electronic_dielectric_constant": 4.8, "static_dielectric_constant": 22.4, "mean_born_charges_e": {"Hf": 5.2, "O": -2.54, "Ti": 4.85}}, "run_times": ["r²SCAN+rVV10 relaxation, perturbation theory with a field and Allen–Feldman sums in our DFT code (102 atoms): 809 s on 16 vCPUs (AMD EPYC)."]}